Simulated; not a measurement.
{"formula": "MnCrF5", "space_group": "C2/c", "property": "electric field gradients and quadrupole couplings", "method": {"name": "r²SCAN+U (U = 1.7 eV on Mn and 1 eV on Cr)", "program": "dft", "known_error": "In our tests on 74 crystals, none a known magnet or with a U, 83 quadrupole couplings lay typically 10% from the measured ones, but small ones can be far off, and in four salts with nearly degenerate d orbitals Fe's Mössbauer splittings were mostly 1.6 to 3 times too large."}, "notes": ["The gradients are for atoms at rest. Vzz is the tensor's principal value of largest size. A coupling is the size of eQVzz/h, for the isotope's tabulated quadrupole moment Q (Stone, IAEA, INDC(NDS)-0833, 2021). A site's number counts its element's sites in the structure's order.", "The gradients are those of the magnetic state, whose order, uneven filling of the orbitals or slight distortion can give a site a gradient or an asymmetry that the structure's symmetry forbids. Where it makes a site's atoms differ, the largest is given. An NQR line leaves out the hyperfine field of that order, which would split it.", "The remaining notes are on the crystal's structure and ground state.", "In our tests on five chlorides and bromides, the gap in r²SCAN with a U was up to 1.5 eV too narrow. We have tested no fluoride, whose gap may be several eV too narrow.", "r²SCAN+U can choose the wrong magnetic order, or give one to a crystal that really has none."], "caution": "Some of these results are doubtful; see the notes after them.", "structure": {"cell": {"a": 8.627, "b": 6.291, "c": 7.382, "beta": 115.37}, "sites": [["Mn", "4e", 0, 0.4632, 0.25], ["Cr", "4a", 0, 0, 0], ["F", "4e", 0, 0.0905, 0.25], ["F", "8f", 0.0193, 0.2989, 0.9673], ["F", "8f", 0.2406, 0.0339, 0.628]], "relaxed_in": "r²SCAN+U (U = 1.7 eV on Mn and 1 eV on Cr)", "starting_structure": "a measured one from the Crystallography Open Database"}, "values": {"sites": {"Mn": {"Vzz_1e21_V_per_m2": -5.32, "asymmetry": 0.08, "Vzz_axis": "towards a neighbouring F", "isotope": "55Mn", "quadrupole_coupling_size_MHz": 42.4, "highest_NQR_line_MHz": 12.7}, "Cr": {"Vzz_1e21_V_per_m2": 4.14, "asymmetry": 0.7, "isotope": "53Cr", "quadrupole_coupling_size_MHz": 15.0, "highest_NQR_line_MHz": 8.1}, "F1": {"Vzz_1e21_V_per_m2": 10.0, "asymmetry": 0.86}, "F2": {"Vzz_1e21_V_per_m2": 8.61, "asymmetry": 0.83}, "F3": {"Vzz_1e21_V_per_m2": 12.4, "asymmetry": 0.04}}}, "ground_state": {"method": "r²SCAN+U", "program": "dft", "energy_above_hull_meV_per_atom": 15, "magnetic_order": "ferromagnetic", "kind_of_order_is_decided_in_this_method": false}, "notes_on_the_results": {"notes": ["By Löwdin's projections, Mn's d orbitals hold 5.15 electrons, and dxy + dx²−y² − (dxz + dyz)/2 − dz² is −0.01, with z along the axis of Vzz. These counts move charge from anions to cations, so they compare only between sites with like neighbours, and to about 0.03 electron. A positive imbalance makes Vzz more positive, but uneven p orbitals, which aren't counted, often outweigh it.", "Where the asymmetry is near 1, Vzz's sign and axis say little.", "The remaining notes are on the crystal's structure and ground state.", "The magnetic order is undecided, since the lowest states are too close to rank with confidence.", "The gap depends on the order: in r²SCAN+U and on the same k-points, another state, with opposed spins and no net moment, has a gap that is 0.49 eV wider."]}, "run_times": {"this_property": ["r²SCAN+U single point with electric field gradients (14 atoms, 288 k-points, spin-polarised): 31 s on 16 vCPUs (AMD EPYC).", "r²SCAN+U single point (14 atoms, 288 k-points, spin-polarised): 32 s on 16 vCPUs (AMD EPYC).", "Together these used 17 vCPU-minutes."]}}